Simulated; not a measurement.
{"material": "amorphous Y₀.₇Nb₀.₃O₁.₈ on In₂AsP", "family": "amorphous insulators on silicon, germanium and other cubic channels", "design": {"channel": "In2AsP", "host": "Y", "guest": "Nb", "share": 0.3, "nitrogen": 0}, "what": "one periodic stack of amorphous Y₀.₇Nb₀.₃O₁.₈ and In₂AsP(001), with two interfaces", "formula": "In48Nb15Y35As20O102P20", "method": "A stack is periodic, with two abrupt interfaces on In₂AsP(001), and has no native oxide, interlayer, hydrogen or fixed charge. Both of the channel's faces end in In. The insulator has just enough extra anions to take the electrons of the faces' cut bonds. The channel is an unstrained, ordered cell of eight atoms, and not a random alloy. The insulator was melted and quenched between the faces by the learned potential PET-MAD, with every mass set to 25 u, under restraints that keep the channel whole, its back bonds free of anions, the anions apart and the film unpolarised. Then r²SCAN relaxed it for up to about eight steps at one k-point, with the channel's inner planes held, and lined up the two sides by the potentials at their atoms. The insulator's edges are medians over 6 cells of the glass alone, which PET-MAD quenched and r²SCAN relaxed. They are from PBE0 with 1/ε∞ of exact exchange, in one snapshot of PET-MAD's zero-point and 300 K vibrations. The channel's edges are HSE06's at r²SCAN's lattice, with the valence edge raised as spin–orbit coupling raises r²SCAN's. The code is our DFT code, but for the channel's lattice and spin–orbit shift and the glass's ε∞, which are VASP's.", "check_against_measurements": {"summary": "This method failed its check, against internal photoemission from one group on 12 channels and photoemission from seven groups on silicon. Between channels, a change in the insulator's conduction edge over the channel's valence edge was 0.68 eV off (root mean square), where 0.5 was allowed and predicting no change gives 0.70. A change of insulator was 0.69 eV off for electrons, against 0.64, and 0.87 for holes, against 0.92. Without silica, both were about twice as far off as predicting no change. Against internal photoemission, the conduction edges of insulators other than silica lay 0.5 eV too low on silicon, on average, and 0.5 eV too high on germanium. Barriers for holes were 0.7 eV too high on average, and Al₂O₃'s and HfO₂'s on silicon 0.9 to 2.3 eV too high. Nine of the alloy channels weren't compared, SiGe among them. The channel's gap, which the barrier for electrons subtracts, is unchecked, as are the density, the permittivity and the bonds.", "properties": {}}, "caveats": ["The potential feels no long-range field, and it sets where the ions near the interface end up, and so the interface's dipole. Melting eight pairs again in r²SCAN moved their mean barriers by up to 0.7 eV, and the standard errors leave that out.", "A stack has a gap if r²SCAN gives it over 0.3 eV at its one k-point. The others are averaged in, and the mean is unsound if they are the majority.", "By our own rule, a cell is partly crystallised if its cations' strongest Bragg peak is over half a perfect crystal's. Glassy ones have 0.15 to 0.4 of it, and some lie between.", "The hybrid's gaps of these glasses can miss those of real films by about 2 eV either way. Silica's is 9.9 eV against a measured 8.9 (Afanas'ev and Stesmans, 2000)."], "this_stack": {"electron_barrier_ev": 2.534, "hole_barrier_ev": 2.14, "r2scan_gap_at_one_k_point_ev": 1.392}, "mean_of_all_stacks": {"electron_barrier_ev": 2.552, "hole_barrier_ev": 2.122, "percent_with_a_gap": 100.0}, "partly_crystallised": false, "strongest_bragg_peak_of_the_cations": 0.231, "mean_atom_of_the_channel_faces": {"bonds_to_insulator_anions": 2.312, "bonds_to_insulator_cations": 0.062, "bonds_along_the_face": 0.0, "share_with_under_four_bonds": 0.0}, "largest_force_left_ev_angstrom": 0.395, "quench_ps": 14.1, "structure_from_learned_potential": {"lattice_angstrom": [[12.012, 0.0, 0.0], [0.0, 12.012, 0.0], [0.0, 0.0, 32.406]], "sites_fractional": [["In", 0.9958, 0.025, 0.472], ["In", 0.227, 0.2674, 0.4826], ["In", 0.0464, 0.5119, 0.4762], ["In", 0.2308, 0.7699, 0.4632], ["In", 0.5413, 0.0146, 0.4543], ["In", 0.7324, 0.2489, 0.4504], ["In", 0.5553, 0.5459, 0.4663], ["In", 0.7982, 0.7798, 0.4701], ["P", 0.1349, 0.3785, 0.4206], ["As", 0.3708, 0.1332, 0.4235], ["P", 0.1122, 0.8944, 0.419], ["As", 0.3821, 0.6423, 0.4245], ["P", 0.6182, 0.3946, 0.4124], ["As", 0.8866, 0.1364, 0.4147], ["P", 0.6441, 0.8665, 0.4155], ["As", 0.8918, 0.6213, 0.424], ["In", 0.0158, 0.2625, 0.3703], ["In", 0.2501, 0.0071, 0.3725], ["In", 0.0045, 0.7513, 0.3723], ["In", 0.2537, 0.5062, 0.3736], ["In", 0.4978, 0.2496, 0.3711], ["In", 0.7528, 0.0028, 0.3707], ["In", 0.5085, 0.7567, 0.371], ["In", 0.7579, 0.5115, 0.371], ["P", 0.125, 0.125, 0.3243], ["As", 0.375, 0.375, 0.3243], ["P", 0.125, 0.625, 0.3243], ["As", 0.375, 0.875, 0.3243], ["P", 0.625, 0.125, 0.3243], ["As", 0.875, 0.375, 0.3243], ["P", 0.625, 0.625, 0.3243], ["As", 0.875, 0.875, 0.3243], ["In", 0.004, 0.0, 0.278], ["In", 0.246, 0.25, 0.278], ["In", 0.004, 0.5, 0.278], ["In", 0.246, 0.75, 0.278], ["In", 0.504, 0.0, 0.278], ["In", 0.746, 0.25, 0.278], ["In", 0.504, 0.5, 0.278], ["In", 0.746, 0.75, 0.278], ["P", 0.125, 0.375, 0.2317], ["As", 0.375, 0.125, 0.2317], ["P", 0.125, 0.875, 0.2317], ["As", 0.375, 0.625, 0.2317], ["P", 0.625, 0.375, 0.2317], ["As", 0.875, 0.125, 0.2317], ["P", 0.625, 0.875, 0.2317], ["As", 0.875, 0.625, 0.2317], ["In", 0.004, 0.25, 0.1853], ["In", 0.246, 0.0, 0.1853], ["In", 0.004, 0.75, 0.1853], ["In", 0.246, 0.5, 0.1853], ["In", 0.504, 0.25, 0.1853], ["In", 0.746, 0.0, 0.1853], ["In", 0.504, 0.75, 0.1853], ["In", 0.746, 0.5, 0.1853], ["P", 0.125, 0.125, 0.139], ["As", 0.375, 0.375, 0.139], ["P", 0.125, 0.625, 0.139], ["As", 0.375, 0.875, 0.139], ["P", 0.625, 0.125, 0.139], ["As", 0.875, 0.375, 0.139], ["P", 0.625, 0.625, 0.139], ["As", 0.875, 0.875, 0.139], ["In", 0.0067, 0.9993, 0.0948], ["In", 0.2507, 0.2484, 0.0924], ["In", 0.0043, 0.498, 0.0932], ["In", 0.2504, 0.7455, 0.0933], ["In", 0.5068, 0.0007, 0.0917], ["In", 0.747, 0.2494, 0.0917], ["In", 0.5034, 0.4999, 0.0901], ["In", 0.7392, 0.7519, 0.0931], ["P", 0.1245, 0.3708, 0.0453], ["As", 0.3847, 0.1319, 0.0452], ["P", 0.1402, 0.8862, 0.0504], ["As", 0.3725, 0.6269, 0.0408], ["P", 0.6265, 0.3723, 0.0434], ["As", 0.8784, 0.117, 0.047], ["P", 0.6239, 0.8727, 0.0431], ["As", 0.8689, 0.6232, 0.0494], ["In", 0.0339, 0.2136, 0.0046], ["In", 0.2616, 0.0032, 0.9993], ["In", 0.0005, 0.7652, 0.016], ["In", 0.2182, 0.5142, 0.9991], ["In", 0.5278, 0.2322, 0.9955], ["In", 0.756, 0.9933, 0.9978], ["In", 0.4654, 0.795, 0.9981], ["In", 0.747, 0.5008, 0.0001], ["Y", 0.5492, 0.7997, 0.541], ["Y", 0.3812, 0.3846, 0.723], ["Y", 0.6301, 0.597, 0.6913], ["Nb", 0.1549, 0.4251, 0.8695], ["O", 0.4778, 0.724, 0.9402], ["Y", 0.083, 0.6574, 0.6507], ["O", 0.9669, 0.8197, 0.653], ["Y", 0.1718, 0.2326, 0.6718], ["Y", 0.3105, 0.5602, 0.5281], ["Y", 0.8128, 0.0945, 0.663], ["Y", 0.3076, 0.978, 0.7009], ["O", 0.2864, 0.0664, 0.8833], ["O", 0.1723, 0.4149, 0.5142], ["O", 0.7911, 0.7129, 0.7207], ["O", 0.8394, 0.6268, 0.8044], ["O", 0.5019, 0.8731, 0.6032], ["O", 0.926, 0.4538, 0.5238], ["O", 0.719, 0.8505, 0.5586], ["Nb", 0.3726, 0.0837, 0.8366], ["Y", 0.3111, 0.8372, 0.595], ["O", 0.8527, 0.0188, 0.6021], ["O", 0.1361, 0.8865, 0.6989], ["O", 0.6824, 0.1411, 0.7112], ["Y", 0.3906, 0.8293, 0.8932], ["O", 0.8237, 0.8211, 0.8746], ["O", 0.5448, 0.1906, 0.6483], ["Y", 0.802, 0.5952, 0.5438], ["Nb", 0.9106, 0.895, 0.9201], ["O", 0.0119, 0.1248, 0.6469], ["O", 0.6885, 0.931, 0.6583], ["Nb", 0.6829, 0.8906, 0.8578], ["Nb", 0.5512, 0.8506, 0.658], ["Y", 0.1983, 0.229, 0.7814], ["O", 0.2086, 0.5998, 0.6932], ["Y", 0.4266, 0.3402, 0.8823], ["O", 0.4606, 0.656, 0.8627], ["O", 0.8486, 0.6336, 0.6064], ["Y", 0.5103, 0.879, 0.7691], ["O", 0.5, 0.2439, 0.9341], ["Y", 0.5393, 0.2927, 0.5223], ["O", 0.7522, 0.4296, 0.5797], ["O", 0.6807, 0.5329, 0.7559], ["O", 0.6385, 0.8091, 0.8115], ["Nb", 0.8442, 0.5795, 0.7484], ["O", 0.8808, 0.1804, 0.5259], ["O", 0.9132, 0.8782, 0.9793], ["Nb", 0.3284, 0.6321, 0.8161], ["Y", 0.7817, 0.0177, 0.5388], ["O", 0.0181, 0.1753, 0.7985], ["O", 0.6882, 0.2251, 0.5699], ["O", 0.1956, 0.345, 0.7283], ["O", 0.4525, 0.6792, 0.783], ["O", 0.214, 0.0588, 0.6538], ["O", 0.223, 0.8637, 0.5193], ["O", 0.0954, 0.9446, 0.5998], ["Nb", 0.5263, 0.1357, 0.7181], ["O", 0.124, 0.3929, 0.8129], ["O", 0.5224, 0.0855, 0.7734], ["O", 0.9395, 0.4487, 0.7606], ["Y", 0.1316, 0.52, 0.7489], ["O", 0.0195, 0.9878, 0.9024], ["O", 0.9751, 0.7329, 0.9182], ["O", 0.5473, 0.299, 0.7385], ["O", 0.7581, 0.2925, 0.7914], ["O", 0.3641, 0.2118, 0.526], ["O", 0.2809, 0.7736, 0.8399], ["Y", 0.6279, 0.1125, 0.9105], ["Y", 0.8654, 0.6219, 0.8703], ["O", 0.5408, 0.416, 0.8336], ["Y", 0.3525, 0.6869, 0.7174], ["O", 0.6359, 0.7221, 0.6399], ["O", 0.1259, 0.1192, 0.7282], ["O", 0.3339, 0.8602, 0.7519], ["O", 0.3646, 0.8252, 0.6629], ["O", 0.1565, 0.1193, 0.9725], ["Nb", 0.8335, 0.3244, 0.5439], ["O", 0.2369, 0.3051, 0.8917], ["O", 0.5076, 0.165, 0.8598], ["O", 0.473, 0.9331, 0.5054], ["O", 0.1812, 0.4996, 0.935], ["O", 0.1577, 0.7274, 0.5962], ["O", 0.7059, 0.0342, 0.8461], ["Y", 0.7489, 0.3186, 0.7251], ["O", 0.0557, 0.5609, 0.8761], ["O", 0.1741, 0.2409, 0.5983], ["O", 0.7689, 0.2809, 0.6522], ["O", 0.8191, 0.9483, 0.4775], ["O", 0.3638, 0.9035, 0.9648], ["O", 0.9752, 0.2304, 0.9454], ["Nb", 0.8783, 0.3325, 0.9139], ["O", 0.2264, 0.7426, 0.9165], ["O", 0.6017, 0.4384, 0.6452], ["O", 0.0101, 0.9341, 0.7739], ["O", 0.5745, 0.908, 0.898], ["Nb", 0.9884, 0.0866, 0.7504], ["O", 0.1012, 0.6487, 0.9846], ["O", 0.6534, 0.6597, 0.5029], ["O", 0.1492, 0.6453, 0.4992], ["O", 0.3981, 0.7039, 0.5554], ["Y", 0.0616, 0.8051, 0.5456], ["O", 0.4879, 0.3267, 0.5863], ["Y", 0.1918, 0.8698, 0.7919], ["O", 0.8944, 0.1946, 0.7263], ["O", 0.1995, 0.6794, 0.78], ["O", 0.7611, 0.2418, 0.9036], ["Y", 0.9242, 0.3359, 0.8133], ["O", 0.1379, 0.1247, 0.5033], ["O", 0.7844, 0.9857, 0.9302], ["Y", 0.6016, 0.588, 0.8148], ["Y", 0.4146, 0.4668, 0.6267], ["Nb", 0.5571, 0.6039, 0.916], ["Nb", 0.1148, 0.6493, 0.9248], ["O", 0.3309, 0.3322, 0.6558], ["Y", 0.8635, 0.455, 0.6335], ["Y", 0.5866, 0.2575, 0.8063], ["O", 0.9787, 0.9722, 0.5327], ["O", 0.624, 0.1446, 0.4859], ["Y", 0.3096, 0.0258, 0.5139], ["O", 0.3564, 0.2412, 0.8139], ["O", 0.7997, 0.4893, 0.695], ["Y", 0.0218, 0.1186, 0.5743], ["O", 0.9276, 0.9908, 0.7008], ["O", 0.4472, 0.539, 0.6908], ["O", 0.4615, 0.4589, 0.5093], ["O", 0.8562, 0.4363, 0.8681], ["O", 0.6563, 0.5967, 0.9608], ["O", 0.6807, 0.6155, 0.8762], ["Y", 0.7967, 0.816, 0.6188], ["O", 0.2753, 0.4922, 0.5865], ["O", 0.2853, 0.5084, 0.8544], ["Y", 0.12, 0.1527, 0.9076], ["O", 0.0405, 0.4874, 0.6338], ["O", 0.5373, 0.7599, 0.7108], ["O", 0.479, 0.4774, 0.9227], ["O", 0.0221, 0.3095, 0.8774], ["O", 0.4988, 0.9791, 0.7013], ["O", 0.9092, 0.7218, 0.5196], ["O", 0.994, 0.6405, 0.7258], ["O", 0.4363, 0.94, 0.8321], ["O", 0.3294, 0.0212, 0.5779], ["Y", 0.3522, 0.1916, 0.5976], ["Nb", 0.63, 0.2956, 0.6205], ["Y", 0.9434, 0.8174, 0.7224], ["O", 0.3645, 0.167, 0.7132], ["Y", 0.1141, 0.4039, 0.58], ["O", 0.7192, 0.3584, 0.5019], ["O", 0.6356, 0.1041, 0.9788], ["O", 0.9448, 0.308, 0.588], ["Nb", 0.0657, 0.9724, 0.6546], ["O", 0.3203, 0.5129, 0.7698], ["O", 0.8533, 0.4321, 0.9565], ["O", 0.2489, 0.0502, 0.7985]]}, "structure_after_r2scan": {"lattice_angstrom": [[12.012, 0.0, 0.0], [0.0, 12.012, 0.0], [0.0, 0.0, 32.406]], "sites_fractional": [["In", 0.9912, 0.0027, 0.4706], ["In", 0.2198, 0.2534, 0.4802], ["In", 0.0457, 0.5006, 0.4756], ["In", 0.2359, 0.7607, 0.4613], ["In", 0.5356, 0.0101, 0.4554], ["In", 0.7285, 0.2442, 0.4487], ["In", 0.5496, 0.5393, 0.4648], ["In", 0.7846, 0.7568, 0.4672], ["P", 0.1312, 0.3711, 0.4188], ["As", 0.3661, 0.1274, 0.4224], ["P", 0.1131, 0.8846, 0.4177], ["As", 0.3824, 0.6359, 0.4219], ["P", 0.6186, 0.3925, 0.412], ["As", 0.8838, 0.1279, 0.4163], ["P", 0.6405, 0.865, 0.4154], ["As", 0.8932, 0.6119, 0.4224], ["In", 0.0096, 0.2564, 0.3705], ["In", 0.2472, 0.0037, 0.3721], ["In", 0.001, 0.7469, 0.372], ["In", 0.25, 0.5014, 0.3734], ["In", 0.4951, 0.247, 0.372], ["In", 0.7503, 0.0003, 0.3709], ["In", 0.5074, 0.7557, 0.3705], ["In", 0.7564, 0.5093, 0.3706], ["P", 0.125, 0.125, 0.3243], ["As", 0.375, 0.375, 0.3243], ["P", 0.125, 0.625, 0.3243], ["As", 0.375, 0.875, 0.3243], ["P", 0.625, 0.125, 0.3243], ["As", 0.875, 0.375, 0.3243], ["P", 0.625, 0.625, 0.3243], ["As", 0.875, 0.875, 0.3243], ["In", 0.004, 0.0, 0.278], ["In", 0.246, 0.25, 0.278], ["In", 0.004, 0.5, 0.278], ["In", 0.246, 0.75, 0.278], ["In", 0.504, 0.0, 0.278], ["In", 0.746, 0.25, 0.278], ["In", 0.504, 0.5, 0.278], ["In", 0.746, 0.75, 0.278], ["P", 0.125, 0.375, 0.2317], ["As", 0.375, 0.125, 0.2317], ["P", 0.125, 0.875, 0.2317], ["As", 0.375, 0.625, 0.2317], ["P", 0.625, 0.375, 0.2317], ["As", 0.875, 0.125, 0.2317], ["P", 0.625, 0.875, 0.2317], ["As", 0.875, 0.625, 0.2317], ["In", 0.004, 0.25, 0.1853], ["In", 0.246, 0.0, 0.1853], ["In", 0.004, 0.75, 0.1853], ["In", 0.246, 0.5, 0.1853], ["In", 0.504, 0.25, 0.1853], ["In", 0.746, 0.0, 0.1853], ["In", 0.504, 0.75, 0.1853], ["In", 0.746, 0.5, 0.1853], ["P", 0.125, 0.125, 0.139], ["As", 0.375, 0.375, 0.139], ["P", 0.125, 0.625, 0.139], ["As", 0.375, 0.875, 0.139], ["P", 0.625, 0.125, 0.139], ["As", 0.875, 0.375, 0.139], ["P", 0.625, 0.625, 0.139], ["As", 0.875, 0.875, 0.139], ["In", 0.0053, 0.0003, 0.0941], ["In", 0.2488, 0.249, 0.0922], ["In", 0.0026, 0.4992, 0.0929], ["In", 0.2489, 0.7457, 0.0923], ["In", 0.5048, 0.0014, 0.091], ["In", 0.7456, 0.2501, 0.0914], ["In", 0.5011, 0.5016, 0.0897], ["In", 0.7378, 0.7524, 0.0928], ["P", 0.12, 0.3695, 0.045], ["As", 0.3777, 0.1289, 0.0445], ["P", 0.1357, 0.8845, 0.0488], ["As", 0.3663, 0.6235, 0.0391], ["P", 0.6243, 0.3736, 0.0429], ["As", 0.8707, 0.1131, 0.0464], ["P", 0.6176, 0.8692, 0.0424], ["As", 0.8646, 0.6218, 0.049], ["In", 0.0232, 0.2142, 0.0045], ["In", 0.2548, 0.0013, 0.9967], ["In", 0.9925, 0.7657, 0.0149], ["In", 0.2084, 0.513, 0.9973], ["In", 0.5217, 0.2322, 0.9964], ["In", 0.7484, 0.9881, 0.9966], ["In", 0.4591, 0.7909, 0.9963], ["In", 0.7427, 0.5034, 0.9985], ["Y", 0.5385, 0.7837, 0.544], ["Y", 0.3637, 0.3714, 0.723], ["Y", 0.6064, 0.5849, 0.6951], ["Nb", 0.1397, 0.4158, 0.8686], ["O", 0.472, 0.7186, 0.9386], ["Y", 0.0612, 0.6223, 0.6479], ["O", 0.9529, 0.7823, 0.6552], ["Y", 0.1389, 0.2439, 0.6667], ["Y", 0.3027, 0.5462, 0.5276], ["Y", 0.787, 0.0684, 0.6656], ["Y", 0.2718, 0.9839, 0.698], ["O", 0.2608, 0.0586, 0.8867], ["O", 0.1777, 0.4024, 0.5107], ["O", 0.7815, 0.6959, 0.7111], ["O", 0.861, 0.6368, 0.7968], ["O", 0.4815, 0.8613, 0.6032], ["O", 0.9585, 0.4863, 0.5313], ["O", 0.7084, 0.8011, 0.568], ["Nb", 0.3452, 0.0761, 0.8402], ["Y", 0.2924, 0.8263, 0.5949], ["O", 0.8615, 0.9446, 0.6136], ["O", 0.1091, 0.8929, 0.689], ["O", 0.6634, 0.1238, 0.7117], ["Y", 0.375, 0.8132, 0.8919], ["O", 0.8079, 0.8195, 0.8711], ["O", 0.5127, 0.188, 0.6532], ["Y", 0.8067, 0.5803, 0.5465], ["Nb", 0.8934, 0.8872, 0.9178], ["O", 0.9968, 0.0967, 0.6411], ["O", 0.6608, 0.9166, 0.6594], ["Nb", 0.6703, 0.9015, 0.856], ["Nb", 0.522, 0.8407, 0.6593], ["Y", 0.1857, 0.2182, 0.778], ["O", 0.1933, 0.5871, 0.6904], ["Y", 0.409, 0.3281, 0.8822], ["O", 0.4484, 0.6432, 0.8625], ["O", 0.8505, 0.6025, 0.6115], ["Y", 0.4831, 0.8753, 0.7684], ["O", 0.4859, 0.2372, 0.9352], ["Y", 0.5093, 0.2805, 0.5224], ["O", 0.7364, 0.4092, 0.5806], ["O", 0.6713, 0.5402, 0.7598], ["O", 0.6221, 0.8295, 0.8095], ["Nb", 0.8318, 0.567, 0.7451], ["O", 0.8505, 0.1248, 0.5413], ["O", 0.8978, 0.8718, 0.9775], ["Nb", 0.307, 0.6165, 0.8141], ["Y", 0.8134, 0.9394, 0.5445], ["O", 0.0009, 0.1629, 0.7911], ["O", 0.6471, 0.2123, 0.5698], ["O", 0.1738, 0.3391, 0.7263], ["O", 0.4308, 0.6689, 0.7834], ["O", 0.245, 0.105, 0.6523], ["O", 0.225, 0.8475, 0.518], ["O", 0.1057, 0.9256, 0.5988], ["Nb", 0.5044, 0.1277, 0.7203], ["O", 0.1072, 0.383, 0.8122], ["O", 0.5109, 0.0689, 0.7748], ["O", 0.9191, 0.4331, 0.7585], ["Y", 0.1144, 0.5057, 0.7472], ["O", 0.9995, 0.9835, 0.9008], ["O", 0.9593, 0.7268, 0.9152], ["O", 0.5411, 0.2871, 0.7407], ["O", 0.7502, 0.2714, 0.7904], ["O", 0.3509, 0.1982, 0.5236], ["O", 0.254, 0.7469, 0.8426], ["Y", 0.6119, 0.1099, 0.9122], ["Y", 0.8545, 0.6183, 0.864], ["O", 0.5271, 0.3881, 0.8331], ["Y", 0.3273, 0.6839, 0.717], ["O", 0.6006, 0.7029, 0.643], ["O", 0.1174, 0.11, 0.7223], ["O", 0.3066, 0.8593, 0.7494], ["O", 0.3414, 0.8185, 0.6625], ["O", 0.1418, 0.1152, 0.9728], ["Nb", 0.793, 0.2721, 0.5524], ["O", 0.217, 0.2995, 0.8949], ["O", 0.4841, 0.1494, 0.8617], ["O", 0.4726, 0.9234, 0.5062], ["O", 0.1678, 0.496, 0.9341], ["O", 0.1404, 0.7034, 0.5949], ["O", 0.688, 0.0495, 0.8459], ["Y", 0.7362, 0.2955, 0.7248], ["O", 0.0447, 0.5533, 0.875], ["O", 0.1558, 0.2361, 0.5918], ["O", 0.744, 0.2567, 0.6482], ["O", 0.8194, 0.9247, 0.4777], ["O", 0.3582, 0.8999, 0.9633], ["O", 0.9604, 0.2333, 0.946], ["Nb", 0.8639, 0.3317, 0.9121], ["O", 0.2111, 0.7399, 0.9198], ["O", 0.5773, 0.4276, 0.6485], ["O", 0.015, 0.9222, 0.7705], ["O", 0.5553, 0.9091, 0.8936], ["Nb", 0.981, 0.0704, 0.744], ["O", 0.0831, 0.6405, 0.9838], ["O", 0.6524, 0.6473, 0.4999], ["O", 0.1489, 0.6376, 0.4958], ["O", 0.3894, 0.6878, 0.5564], ["Y", 0.0628, 0.7727, 0.5409], ["O", 0.4642, 0.3239, 0.5878], ["Y", 0.1865, 0.8653, 0.797], ["O", 0.8847, 0.1763, 0.7172], ["O", 0.1876, 0.6715, 0.7756], ["O", 0.7444, 0.2422, 0.9035], ["Y", 0.913, 0.3222, 0.812], ["O", 0.1261, 0.1142, 0.5022], ["O", 0.7638, 0.975, 0.9279], ["Y", 0.5713, 0.5579, 0.816], ["Y", 0.3865, 0.4674, 0.6287], ["Nb", 0.5502, 0.5966, 0.9142], ["Nb", 0.0994, 0.6442, 0.9241], ["O", 0.3087, 0.3329, 0.6573], ["Y", 0.8487, 0.4266, 0.6348], ["Y", 0.5852, 0.2257, 0.8089], ["O", 0.9943, 0.9478, 0.5321], ["O", 0.5992, 0.1605, 0.4792], ["Y", 0.3054, 0.0123, 0.5141], ["O", 0.3262, 0.2312, 0.8205], ["O", 0.7734, 0.4662, 0.6953], ["Y", 0.032, 0.1104, 0.5695], ["O", 0.8948, 0.9648, 0.7038], ["O", 0.4272, 0.5325, 0.6935], ["O", 0.4561, 0.45, 0.5072], ["O", 0.8448, 0.432, 0.8643], ["O", 0.6519, 0.5964, 0.9585], ["O", 0.6687, 0.6021, 0.8713], ["Y", 0.7743, 0.7724, 0.632], ["O", 0.2534, 0.4854, 0.5856], ["O", 0.2738, 0.4915, 0.8539], ["Y", 0.1003, 0.1486, 0.9083], ["O", 0.0312, 0.4389, 0.6385], ["O", 0.5123, 0.7556, 0.7129], ["O", 0.475, 0.4688, 0.9209], ["O", 0.0045, 0.2972, 0.8756], ["O", 0.4679, 0.9778, 0.6994], ["O", 0.8908, 0.7289, 0.5222], ["O", 0.9807, 0.6163, 0.7192], ["O", 0.3913, 0.9237, 0.8308], ["O", 0.3157, 0.0091, 0.577], ["Y", 0.3318, 0.1793, 0.602], ["Nb", 0.5971, 0.2895, 0.6237], ["Y", 0.9436, 0.7976, 0.7247], ["O", 0.3504, 0.1742, 0.7271], ["Y", 0.0915, 0.4004, 0.5735], ["O", 0.7681, 0.337, 0.5014], ["O", 0.6295, 0.1036, 0.9798], ["O", 0.9296, 0.2915, 0.5821], ["Nb", 0.0163, 0.9363, 0.6443], ["O", 0.3, 0.4957, 0.7707], ["O", 0.8442, 0.4368, 0.9532], ["O", 0.2248, 0.0466, 0.8001]]}, "definitions": "The barrier for holes is the channel's valence edge less the insulator's, and that for electrons is the insulator's conduction edge less the channel's. By our own rule, the glass's valence edge passes over one filled level for every 20 anions, which in oxides usually puts it 0.2 to 0.7 eV under the highest, and with nitrogen can put it further. Its conduction edge passes over up to as many empty levels that are spread over fewer than ten atoms.", "run_times": ["r²SCAN and HSE06 on the channel's crystal in our DFT code (8 atoms): 118 s on 16 vCPUs (AMD EPYC).", "melt, quench and vibrations of the glass with PET-MAD, 6 runs (101 atoms): 1,978 to 2,831 s each on 4 vCPUs (AMD EPYC).", "r²SCAN relaxation of the glass in our DFT code, 6 runs (101 atoms): 98 to 548 s each on 16 vCPUs (AMD EPYC, Intel Xeon).", "levels of the glass in our DFT code, once with HSE06 and twice with dielectric-dependent PBE0, 6 runs (101 atoms): 215 to 420 s each on 16 vCPUs (AMD EPYC, Intel Xeon).", "melt and quench of the insulator on the channel with PET-MAD, 10 runs (240 atoms): 745 to 1,573 s each on 16 vCPUs (AMD EPYC, Intel Xeon).", "r²SCAN relaxation of the stack in our DFT code, 10 runs (240 atoms): 264 to 1,631 s each on 16 vCPUs (AMD EPYC, Intel Xeon)."]}